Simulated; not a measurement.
{"formula": "CoAsS", "space_group": "Pca2_1", "property": "piezoelectric response", "method": {"name": "r²SCAN, from the Berry phases and stresses of strained cells, the Born charges and the vibrations at Γ, at 0 K", "program": "dft", "known_error": "In our tests of r²SCAN on three crystals like wurtzite, d₃₃ was 2 to 20% from the measured one, and a soft crystal's coefficients, or those whose electrons' and atoms' parts largely cancel, can be much further off."}, "notes": ["The coefficients are the independent ones of one domain, in Voigt's notation, with x along a and y in the plane of a and b. e is for a held strain, and d for a free crystal.", "The remaining notes are on the crystal's structure and ground state.", "A real form can lie above another if it is made at high pressure or temperature. DFT can also misrank two forms, as r²SCAN puts rutile above anatase, and hcp Co above bcc.", "The gap in r²SCAN is typically 20 to 30% too narrow, by our tests."], "caution": "The crystal's structure or ground state is in some doubt; see the notes after the results.", "structure": {"cell": {"a": 5.561, "b": 5.567, "c": 5.556}, "sites": [["Co", "4a", 0.0051, 0.2408, 0], ["As", "4a", 0.1198, 0.6305, 0.1178], ["S", "4a", 0.1175, 0.1307, 0.3808]], "relaxed_in": "r²SCAN", "starting_structure": "a measured one from the Crystallography Open Database"}, "values": {"largest_longitudinal_e_C_per_m2": 0.12, "largest_longitudinal_d_pC_per_N": 0.5, "largest_shear_d_pC_per_N": 1.1, "size_of_hydrostatic_d_pC_per_N": 0.2, "largest_longitudinal_g_mV_m_per_N": 2.5, "largest_thickness_coupling_k2_percent": 0.0, "largest_shear_thickness_coupling_k2_percent": 0.1, "largest_clamped_film_e31f_C_per_m2": 0.15, "largest_harvesting_figure_GPa": 0.1, "e_C_per_m2": {"e15": -0.11, "e24": -0.03, "e31": -0.1, "e32": 0.07, "e33": 0.12}, "d_pC_per_N": {"d15": -1.1, "d24": -0.3, "d31": -0.4, "d32": 0.2, "d33": 0.4}, "elastic_constants_GPa": {"C11": 344, "C12": 41.3, "C13": 44.3, "C22": 349, "C23": 41.0, "C33": 344, "C44": 102, "C55": 101, "C66": 104}}, "ground_state": {"method": "r²SCAN", "program": "dft", "energy_above_hull_meV_per_atom": 6, "magnetic_order": "none"}, "notes_on_the_results": {"notes": ["The longitudinal e is largest in size along c, at +0.12 C/m². Of that, −0.13 comes from the electrons with the atoms held, and +0.25 from the atoms' shifts, to which the vibration at 259 cm⁻¹ (62% Co, 24% As and 14% S, by kinetic energy) gives +0.15.", "A plate's most nearly longitudinal thickness vibration has a coupling k² of under 0.1%, however the plate is cut. A shear thickness vibration's k² is up to 0.1%, with the normal along a. Its motion is along (x, y, z) = (0.00, 0.00, 1.00), with an e of 0.11 C/m² in size and a stiffness at zero field of 101 GPa. The static permittivity along that normal is 22.7.", "In a film that its substrate holds in the plane, the transverse coefficient e₃₁,f, which is the charge on its faces for a stretch in the plane, is up to 0.15 C/m² in size, with the film's normal along (x, y, z) = (0.88, 0.00, 0.48). With that normal, e₃₁,f is +0.15 C/m² for a stretch along (x, y, z) = (−0.48, 0.00, 0.88), against +0.05 for one across that. Of the +0.15, −0.18 comes from the electrons with the atoms held, and +0.33 from the atoms' shifts, to which the vibration at 256 cm⁻¹ (45% As, 32% Co and 24% S, by kinetic energy) gives +0.18. The harvesting figure e₃₁,f²/ε is up to 0.1 GPa, with the normal along (x, y, z) = (0.88, 0.00, 0.48), where the film's relative permittivity is 22.8.", "In size, the largest longitudinal d is 0.5 pC/N, along (x, y, z) = (0.86, 0.00, 0.52). The largest voltage coefficient g of a plate with electrodes on its faces, which is d over the free crystal's permittivity, both along its normal, is 2.5 mV m/N, along (x, y, z) = (0.86, 0.00, 0.52). The largest shear coefficient of any cut is 1.1 pC/N in size, with the field along a, and the shear in a plane that contains the field. The hydrostatic coefficient, which is the polarisation that an equal pressure on all sides gives, is 0.2 pC/N in size. For a field along the polar axis, in whichever sense gives the larger result, the least of the three principal strain coefficients is −0.4 pC/N. That is no further from zero than its error of 0.8 pC/N, so its sign isn't settled.", "The remaining notes are on the crystal's structure and ground state.", "The crystal lies 6 meV per atom above another structure of this formula, one from the Materials Project in space group Pmn2_1."]}, "run_times": {"this_property": ["r²SCAN DFPT Γ-point phonons, permittivity and Born charges with their ground state (12 atoms, 128 k-points, further k-points of its own for the field's response): 56 s on 16 vCPUs (AMD EPYC).", "r²SCAN single point with Berry-phase polarisation, 7 runs (12 atoms, 6×6×6 k-mesh): 87 s to 3.2 min each on 4 vCPUs (AMD EPYC), summing to 15 min.", "Together these used 76 vCPU-minutes."]}}